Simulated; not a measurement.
{"formula": "KPb2Cl5", "space_group": "P2_1/c", "property": "refractive index and optical absorption", "method": {"name": "r²SCAN with spin–orbit coupling, by independent particles, with the shift that would give HSE06's gap without the coupling, and without excitons, local fields or phonons", "program": "dft", "known_error": "In our tests it missed 15 measured gaps of compounds of Tl, Pb or Bi by 0.4 eV on average, mostly too low, and eight refractive indices were 4% too high."}, "notes": ["Each transition is smeared by 0.1 eV, which limits how well an onset is placed.", "In our tests on five halides of Tl or Pb, HSE06's gap with the coupling was 0.4 to 1.0 eV narrower than the measured one.", "The remaining notes are on the crystal's structure and ground state.", "Without spin–orbit coupling, the gap in r²SCAN+rVV10 of a halide of Tl or Pb is typically about 10% too narrow.", "With spin–orbit coupling a gap in r²SCAN+rVV10 is usually too narrow, so it needn't be nearer the real one than the gap without."], "caution": "The crystal's structure or ground state is in some doubt; see the notes after the results.", "values": {"refractive_index_at_long_wavelengths": 2.06, "electronic_permittivity": 4.24, "refractive_index_at_589_nm": 2.14, "refractive_index_at_589_nm_by_polarisation": {"along b": 2.13, "at 25° from c": 2.14, "at 25° from a": 2.15}, "birefringence_at_long_wavelengths": 0.019, "birefringence_at_589_nm": 0.02, "abbe_number": 18, "onset_of_direct_absorption_at_1_per_μm_eV": 4.03, "onset_above_band_gap_eV": 0.1, "onset_of_direct_absorption_at_10_per_μm_eV": 4.2, "direct_absorption_at_589_nm_per_μm": 0, "efficiency_of_an_ideal_solar_cell_0.5_μm_thick_by_direct_absorption_percent": 0.0}, "structure": {"cell": {"a": 8.811, "b": 7.871, "c": 12.409, "beta": 89.99}, "sites": [["K", "4e", 0.0089, 0.0514, 0.3302], ["Pb", "4e", 0.2449, 0.5689, 0.4931], ["Pb", "4e", 0.4934, 0.5123, 0.1752], ["Cl", "4e", 0.0422, 0.1787, 0.0843], ["Cl", "4e", 0.2638, 0.689, 0.7222], ["Cl", "4e", 0.2701, 0.1558, 0.8112], ["Cl", "4e", 0.2747, 0.5386, 0.9988], ["Cl", "4e", 0.4571, 0.1671, 0.0978]], "relaxed_in": "r²SCAN+rVV10", "starting_structure": "a calculated one from the Materials Project"}, "ground_state": {"method": "r²SCAN+rVV10", "program": "dft", "energy_above_hull_meV_per_atom": 0, "magnetic_order": "none"}, "notes_on_the_results": {"notes": ["Every transition is moved up by 0.54 eV, which without the coupling would make the least direct gap 4.73 eV, as in HSE06. The coupling narrows r²SCAN's least direct gap by 0.70 eV, to 3.49 eV, which the shift makes 4.03 eV. It narrows r²SCAN's band gap by 0.67 eV, and the same change turns the 4.59 eV in HSE06 into 3.92 eV.", "Up to 11 eV, the mean ε₂, smoothed by 0.1 eV, has peaks of 5.1 at 5.1 eV and 6.4 at 7.1 eV.", "Without the coupling, by the same functional and shift, absorption would reach 1 per μm at 4.74 eV, which is 0.15 eV above its band gap of 4.59 eV; the index at 589 nm would be 2.08; the Abbe number would be 23.2; a film's efficiency would be 0.0%.", "The remaining notes are on the crystal's structure and ground state.", "The ground state's band edges weren't searched for again with spin–orbit coupling, so its gap with that may be too wide."]}, "run_times": {"this_property": ["r²SCAN single point, 2 runs (32 atoms): 9 s (18 k-points) and 15 s (48 k-points) on 16 vCPUs (AMD EPYC).", "r²SCAN single point with band energies, 3 runs (32 atoms, 18 k-points): from 21 s (bands at 44 k-points) to 32 s (bands at 59 k-points) on 16 vCPUs (AMD EPYC), summing to 78 s.", "HSE06 single point with band energies (32 atoms, 8 k-points, bands at 6 k-points): 28 s on 32 vCPUs (AMD EPYC).", "r²SCAN+SOC single point with band energies (32 atoms, 18 k-points, with a search for the band edges over many further k-points): 44 s on 16 vCPUs (AMD EPYC).", "r²SCAN+SOC single point with independent-particle optics (32 atoms, 18 k-points, 144-point k-mesh for the optics, 596 bands): 10 min on 16 vCPUs (AMD EPYC).", "r²SCAN single point with independent-particle optics, 2 runs (32 atoms, 298 bands): 61 s (24 k-points, 12-point k-mesh for the optics, k·p interpolation between the k-points) and 90 s (18 k-points, 144-point k-mesh for the optics) on 16 vCPUs (AMD EPYC).", "Together these used 4.3 vCPU-hours."]}}